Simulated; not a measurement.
{"formula": "NiF3", "space_group": "C2/m", "property": "refractive index and optical absorption", "method": {"name": "r²SCAN+U+rVV10 by independent particles, moved to HSE06's gap, without excitons, local fields, phonons or spin–orbit coupling", "program": "dft", "known_error": "We have no test on magnets, and in our tests on 54 other crystals with direct gaps over 1.2 eV, it missed the refractive index measured below the gap by 3% on average."}, "notes": ["The onsets share the error of HSE06's gap. In our tests on 44 magnetic insulators of 3d metals, HSE06 missed the measured gap, mostly an edge of absorption, by 0.7 eV on average, and was usually too wide.", "The remaining notes are on the crystal's structure and ground state.", "In our tests on five chlorides and bromides, the gap in r²SCAN with a U was up to 1.5 eV too narrow. We have tested no fluoride, whose gap may be several eV too narrow.", "r²SCAN+U+rVV10 can choose the wrong magnetic order, or give one to a crystal that really has none."], "caution": "Some of these results are doubtful; see the notes after them.", "structure": {"cell": {"a": 5.097, "b": 8.31, "c": 4.79, "beta": 114.58}, "sites": [["Ni", "4g", 0, 0.1675, 0], ["F", "4i", 0.2215, 0, 0.2314], ["F", "8j", 0.2472, 0.3189, 0.2284]], "relaxed_in": "r²SCAN+U+rVV10 (U = 2.4 eV on Ni)", "starting_structure": "a guess, made by putting other elements into a known structure and scaling its cell"}, "values": {"refractive_index_at_long_wavelengths": 1.74, "electronic_permittivity": 3.03, "refractive_index_at_589_nm": 1.8, "refractive_index_at_589_nm_by_polarisation": {"at 20° from c": 1.57, "at 45° from a": 1.85, "along b": 1.94}, "birefringence_at_long_wavelengths": 0.324, "birefringence_at_589_nm": 0.373, "abbe_number": 17, "onset_of_direct_absorption_at_1_per_μm_eV": 3.13, "onset_above_band_gap_eV": 0.07, "onset_of_direct_absorption_at_10_per_μm_eV": 3.97, "direct_absorption_at_589_nm_per_μm": 0, "efficiency_of_an_ideal_solar_cell_0.5_μm_thick_by_direct_absorption_percent": 2.7}, "ground_state": {"method": "r²SCAN+U+rVV10", "program": "dft", "energy_above_hull_meV_per_atom": 79, "magnetic_order": "antiferromagnetic"}, "notes_on_the_results": {"notes": ["Every transition is moved up by 1.87 eV, which makes the least direct gap 3.08 eV, as in HSE06. The band gap in HSE06 is 3.05 eV, and without phonons nothing is absorbed between the two.", "The transition across r²SCAN+U+rVV10's least direct gap is forbidden or nearly so: its Kane energy 2|p|²/m is under 0.01 eV. No transition at that point up to 3.0 eV higher has a mean Kane energy of 1 eV.", "The polarisations' onsets lie close together: their spread, from where one reaches 1 per μm to where all do, is 0.06 eV.", "Up to 10 eV, the mean ε₂, smoothed by 0.1 eV, has peaks of 1.3 at 4.6 eV, 4.0 at 6.0 eV, 4.4 at 7.4 eV and 1.0 at 9.5 eV.", "Sunlight (AM1.5G) offers 1.6 mA/cm² above the band gap of 3.05 eV, of which a film 500 nm thick on a mirror, with no reflection at its front, absorbs 1.1. With only the radiative loss of a perfect absorber with that gap, a film's efficiency would be 2.7%. That is as uncertain as the absorption near the edge.", "The shift exceeds the gap that it corrects, so the strength of the absorption near the edge is uncertain. Where that absorption is strong, the index is uncertain too, even at long wavelengths. In a magnet one shift for all transitions is crude, and those within an ion's own shell, which colour many such crystals, are missing. Local fields would lower the index and the absorption most for light polarised perpendicular to its layers. In our tests on four layered semiconductors, that index less the one within the layers was 0.2 to 0.6 too high, so a large birefringence may be half the real one, and a small one many times too small or of the wrong sign.", "The remaining notes are on the crystal's structure and ground state.", "The crystal lies 79 meV per atom above another structure of this formula, one from the Materials Project in space group R-3."]}, "run_times": {"this_property": ["HSE06 single point with band energies (16 atoms, 48 k-points, bands at 4 k-points, spin-polarised): 34 s on 16 vCPUs (AMD EPYC).", "r²SCAN+U+rVV10 single point with independent-particle optics (16 atoms, 256 k-points, 141 bands, k·p interpolation between the k-points, spin-polarised): 64 s on 16 vCPUs (AMD EPYC).", "r²SCAN+U+rVV10 single point with independent-particle optics (16 atoms, 256 k-points, 1 k-point for the optics, 41 empty bands, spin-polarised): 56 s on 16 vCPUs (AMD EPYC).", "Together these used 41 vCPU-minutes."]}}